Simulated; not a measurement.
{"formula": "KFe3(SeO4)2(OH)6", "space_group": "R-3m", "property": "orbital make-up of the electronic states", "method": {"name": "r²SCAN+U (U = 2.5 eV on Fe), with Löwdin's projections of the states", "program": "our DFT code", "known_error": "In our tests on eleven compounds of Cr to Ni, VASP's U, which acts on other orbitals than our DFT code's, gave the d states 1 to 9 points more of the valence edge, in one made the lowest empty state another band's, and moved the d states' centre up by up to 0.4 eV and the anion's p down by up to 0.6 in the five where those were compared, while another choice of orbitals often changes a share by 10 to 60% of itself."}, "notes": ["Our DFT code projects the states on free atoms' orbitals, made orthogonal by Löwdin's method, and our own script averages over energy, so counts and shares are approximate.", "A shell's centre is the mean energy of the middle 80% of its filled states, over all its element's atoms, and its marks are the means around their 10% and 90% points. Its count includes its share of the bonds, so a formally empty shell has one too.", "What a shell has below the lowest energy that is counted, as in the 2s bands of N, O and F, is left out, so its count can be short.", "Energies are from the valence-band top, and states are counted down to −12 eV, or −17 for K 3p. A shell may have gaps between its marks, so its centre is a mean and needn't be a level. Weight in a distant band can pull a mark far out, and the centre too.", "The U lowers the filled states of the shell that it acts on and raises the empty ones, so these figures depend on its size.", "The shares of the highest filled and the lowest empty state are means over any states that are degenerate with them. Those within 0.3 eV can differ, since a flatter band nearby can outweigh that state.", "The rest of the states lies in shells that aren't named, such as most elements' outer s, or in no orbital, as between the atoms. Most metals' empty p shells aren't projected on, so their neighbours' counts and shares take in part of that weight.", "These states are calculated without spin–orbit coupling, which would split Se 4p.", "The remaining notes are on the crystal's structure and ground state.", "In our tests on oxides, the gap in r²SCAN with a U missed measured ones by 0.5 eV on average, and was about as often too wide as too narrow.", "r²SCAN+U can choose the wrong magnetic order, or give one to a crystal that really has none."], "caution": "The crystal's structure or ground state is in some doubt; see the notes after the results.", "structure": {"cell": {"a": 7.427, "c": 17.516}, "sites": [["K", "3a", 0, 0, 0], ["Fe", "9d", 0.5, 0, 0.5], ["H", "18h", 0.1383, 0.8617, 0.55], ["Se", "6c", 0, 0, 0.312], ["O", "6c", 0, 0, 0.4052], ["O", "18h", 0.121, 0.879, 0.7199], ["O", "18h", 0.1258, 0.8742, 0.1393]], "relaxed_in": "r²SCAN+U (U = 2.5 eV on Fe)", "starting_structure": "a measured one from the Crystallography Open Database"}, "values": {"filled_shells": {"K 3p": {"electrons_per_atom": 6.0, "centre_eV": -11.19, "lower_mark_eV": -11.3, "upper_mark_eV": -10.8}, "Fe 3d": {"electrons_per_atom": 5.6, "centre_eV": -6.1, "lower_mark_eV": -7.7, "upper_mark_eV": -2.2}, "H 1s": {"electrons_per_atom": 0.3, "centre_eV": -6.18, "lower_mark_eV": -7.7, "upper_mark_eV": -4.4}, "Se 4p": {"electrons_per_atom": 1.4, "centre_eV": -6.36, "lower_mark_eV": -7.5, "upper_mark_eV": -3.9}, "O 2p": {"electrons_per_atom": 5.0, "centre_eV": -3.36, "lower_mark_eV": -6.9, "upper_mark_eV": -1.3}}, "shares_within_0.3_eV_of_the_valence_band_top_percent": {"O 2p": 73, "Fe 3d": 23, "the rest": 4}, "shares_within_0.3_eV_of_the_conduction_band_bottom_percent": {"Fe 3d": 92, "O 2p": 6, "the rest": 2}, "shares_of_the_highest_filled_state_percent": {"O 2p": 77, "Fe 3d": 20, "the rest": 3}, "shares_of_the_lowest_empty_state_percent": {"Fe 3d": 94, "O 2p": 3, "H 1s": 1, "the rest": 2}, "other_spins_edge_below_the_valence_band_top_eV": 0.5, "other_spins_edge_above_the_conduction_band_bottom_eV": 0.15, "top_and_bottom_have_opposite_spins": true}, "ground_state": {"method": "r²SCAN+U", "program": "our DFT code", "energy_above_hull_meV_per_atom": 0, "magnetic_order": "ferrimagnetic", "kind_of_order_is_decided_in_this_method": false}, "notes_on_the_results": {"notes": ["The highest energy at which K 3p holds most of the states is −11.11 eV, and the next band begins 0.20 eV above that.", "The remaining notes are on the crystal's structure and ground state.", "The magnetic order is undecided, since the lowest states are too close to rank with confidence.", "The gap depends on the order: in r²SCAN+U and on the same k-points, another state, with opposed spins and no net moment, has a gap that is 0.34 eV wider.", "A non-collinear magnetic order, of which none was calculated, is likely to be lower.", "In its magnetic order, a distortion shifts atoms by up to 0.01 Å, which is averaged out in the structure that is given."]}, "run_times": {"this_property": ["Our DFT code, r²SCAN+U single point with density of states (26 atoms, 4×4×4 k-mesh, 9×9×9 k-mesh for the density of states, spin-polarised): 84 s on 16 vCPUs (AMD EPYC)."]}}